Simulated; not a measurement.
{"formula": "CuGaO2", "space_group": "R-3m", "property": "relaxed structure and ground state", "method": {"name": "revPBE+D3", "program": "dft", "in_general": "The crystal is relaxed with density functional theory in a plane-wave PAW code, using revPBE+D3, with spin. That is revPBE, a GGA functional, with the D3(BJ) correction for dispersion forces. DFT starts from a learned potential's guess (PET-MAD or PET-OMat) where that lies near the starting structure, and from the starting structure too where the guess goes far. A few collinear magnetic orders are tried wherever a moment survives, and the relaxation keeps the starting symmetry unless such an order lowers it. All this is at 0 K, for perfectly ordered crystals, without zero-point energy, spin–orbit coupling or a Hubbard U."}, "values": {"volume_Å3_per_atom": 11.07, "density_g_per_cm3": 6.2, "formation_energy_eV_per_atom": -1.219, "band_gap_eV": 0.87, "least_direct_gap_eV": 1.62, "magnetic_order": "none"}, "structure": {"cell": {"a": 2.976, "c": 17.319}, "sites": [["Cu", "3a", 0, 0, 0], ["Ga", "3b", 0, 0, 0.5], ["O", "6c", 0, 0, 0.1075]], "relaxed_in": "revPBE+D3", "starting_structure": "a calculated one from the Materials Project", "before_relaxation": {"space_group": "R-3m", "cell": {"a": 2.971, "c": 17.187}, "sites": [["Cu", "3a", 0, 0, 0], ["Ga", "3b", 0, 0, 0.5], ["O", "6c", 0, 0, 0.1078]]}}, "notes_on_the_results": {"notes": ["Relaxed CuGaO₂: space group R-3m, 4 atoms in the primitive cell, 11.07 Å³ per atom, 6.20 g/cm³", "Neighbours: Cu has 2 O at 1.86 Å (180° apart). Ga has 6 O at 2.00 Å [GaO₆ octahedron, angles 84 to 96°]. O has 1 Cu at 1.86 Å and 3 Ga at 2.00 Å. The shortest Cu–Cu distance is 2.98 Å, Ga–Ga 2.98 Å and Cu–Ga 3.36 Å.", "Formation energy: −1.219 eV per atom, from fcc Cu (space group Fm-3m), α-Ga (space group Cmce) and O₂ molecules.", "Magnetism: no moments. No lower state came from starting with parallel or opposed spins.", "Band gap (revPBE+D3): 0.87 eV, indirect, from the zone-boundary point k = (0, 0.5, 1) to Γ. The least direct gap is 1.62 eV, at Γ. Here k is in the reciprocal axes of the conventional cell."]}, "run_times": {"this_calculation": ["The learned potential PET-MAD, first guess at the structure, which DFT may not use (4 atoms): 10 s on 4 vCPUs (AMD EPYC).", "revPBE+D3 single point, 6 runs: from 2 s (4 atoms, 392 k-points, light settings) to 9 s (8 atoms, 196 k-points, spin-polarised, light settings) on 4 vCPUs, summing to 24 s.", "revPBE+D3 relaxation (4 atoms, 400 k-points, 7 steps): 10 s on 4 vCPUs (AMD EPYC).", "revPBE+D3 single point with band energies, 2 runs (4 atoms, 578 k-points): 2 s (bands at 40 k-points) and 4 s (bands at 301 k-points) on 4 vCPUs (AMD EPYC).", "s-dftd3, D3 dispersion energies at several volumes (4 atoms): 1 s on 4 vCPUs (AMD EPYC).", "Together these used 3.4 vCPU-minutes."]}}